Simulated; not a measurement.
{"formula": "AgRhF5", "space_group": "C2/c", "property": "vacancy", "of": {"defect": "Ag vacancy", "charge": 0}, "method": {"name": "r²SCAN supercell, relaxed in a fixed cell", "program": "dft", "known_error": "In 25 pure metals the vacancy's energy was 0.3 eV from the measured one on average and up to 1.1 eV off, and five vacancies other than O's in compounds with a gap were 0.2 to 1.1 eV too low; no alloy or metallic compound was checked, and of magnetic compounds only two oxides, whose O vacancies were 0.3 and 0.9 eV too high."}, "notes": ["Only the neutral defect was calculated, though in a crystal with a gap a charged one may cost less.", "The remaining notes are on the crystal's structure and ground state.", "r²SCAN can choose the wrong magnetic order, or give one to a crystal that really has none."], "caution": "The crystal's structure or ground state is in some doubt; see the notes after the results.", "values": {"formation_energy_with_its_atom_put_in_its_element_eV": null, "element_as": null, "change_of_net_moment_muB": null}, "structure": {"cell": {"a": 8.674, "b": 6.708, "c": 7.483, "beta": 112.02}, "sites": [["Ag", "4e", 0, 0.4733, 0.25], ["Rh", "4a", 0, 0, 0], ["F", "4e", 0, 0.0986, 0.25], ["F", "8f", 0.0654, 0.2689, 0.979], ["F", "8f", 0.2249, 0.0834, 0.6255]], "relaxed_in": "r²SCAN", "starting_structure": "a calculated one from the Alexandria database"}, "ground_state": {"method": "r²SCAN", "program": "dft", "energy_above_hull_meV_per_atom": 15, "magnetic_order": "ferromagnetic", "kind_of_order_is_decided_in_this_method": false}, "notes_on_the_results": {"notes": ["Its energy isn't settled. Of the 29 atoms over 5.2 Å away, it moves 8 by more than the 0.5 Å that is allowed. The largest such move is F's 1.02 Å, so the supercell may be too small for it, or the crystal unstable. The crystal itself has a lower form, into which the defect lets it relax. With the atom put back, the supercell of 70 atoms relaxes to 5 meV per atom under the crystal, or 0.36 eV in all. There F has moved furthest, by 1.02 Å, and to within 0.1 Å the space group is P-1. In a supercell of 70 atoms that repeats every 10.0 Å, the calculation gave 1.83 eV for the vacancy, against fcc Ag (space group Fm-3m). The vacancy is set against the supercell relaxed without it, which lies 0.36 eV under the undistorted crystal. The cell's net moment changed by +1.00 μB. A lone vacancy's energy in this crystal may be very different, so nothing here counts as a value. A learned potential (PET-OMat) gave DFT its first guess.", "The remaining notes are on the crystal's structure and ground state.", "Another structure of this formula, one built by analogy with a form of AgCoF₅, in space group C2/c too but with its atoms arranged differently, lies 8 meV per atom below the crystal.", "The magnetic order is undecided, since the lowest states are too close to rank with confidence.", "The gap depends on the order: in r²SCAN and on the same k-points, another state, with opposed spins and no net moment, has a gap that is 0.17 eV wider.", "Without a U, the gap in r²SCAN of a compound with moments on an open d shell can be several times too narrow.", "The ground state leaves out spin–orbit coupling, which is strong on Rh, and can change or remove the moments, and with them the order and any gap."]}, "run_times": {"this_property": ["The learned potential PET-OMat, relaxations of a supercell with a vacancy (69 atoms, 1 defect position): 3.8 min on 16 vCPUs (Intel Xeon).", "r²SCAN relaxation in a fixed cell, 4 runs (18 k-points, spin-polarised): from 2.5 min (70 atoms, 9 steps) to 13 min (69 atoms, 11 steps) on 16 vCPUs, summing to 22 min.", "r²SCAN single point, 11 runs (spin-polarised): from 45 s (14 atoms, 240 k-points) to 10 min (70 atoms, 48 k-points) on 16 vCPUs, summing to 28 min.", "r²SCAN single point (14 atoms, 90 k-points, spin-polarised): 37 s on 4 vCPUs (Intel Xeon).", "Together these used 14 vCPU-hours.", "Its runs, timed or not, include those on the perfect crystal, but not any shared ones behind its element's energy."]}}